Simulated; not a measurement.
{"formula": "Cr2GeN", "space_group": "R-3m", "property": "altermagnetism and spin splitting", "method": {"name": "r²SCAN", "program": "dft", "known_error": "Its classing of a given order agreed with a second analysis for all 137 antiferromagnets in our tests, so it is as sure as the calculated order and structure."}, "notes": ["The remaining notes are on the crystal's structure and ground state.", "r²SCAN can give a metal moments that are too large, or that the real one lacks, and can choose the wrong order."], "caution": "The crystal's structure or ground state is in some doubt; see the notes after the results.", "structure": {"cell": {"a": 2.949, "c": 19.031}, "sites": [["Cr", "6c", 0, 0, 0.2259], ["Ge", "3a", 0, 0, 0], ["N", "3b", 0, 0, 0.5]], "relaxed_in": "r²SCAN", "starting_structure": "a calculated one from the Alexandria database"}, "values": {"is_altermagnet": false, "largest_spin_moment_within_a_sphere_μB": 2.32}, "ground_state": {"method": "r²SCAN", "program": "dft", "energy_above_hull_meV_per_atom": 89, "magnetic_order": "antiferromagnetic"}, "notes_on_the_results": {"notes": ["In the calculated order, spins are opposed in 2/3 of the Cr–Cr pairs at 2.83 Å and in 2/3 at 2.95 Å. The real crystal's pattern can be another.", "It isn't an altermagnet, since a translation takes one spin's atoms to the other's, which makes the two spins' bands the same at every k-point. None of the orders that were searched is one.", "The remaining notes are on the crystal's structure and ground state.", "In its magnetic order, a distortion strains the crystal by up to 2.3% and shifts atoms by up to 0.02 Å, which is averaged out in the structure that is given."]}}